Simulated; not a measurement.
{"material": "amorphous Hf₇₄Al₂₆ oxide", "family": "amorphous high-κ oxides", "design": {"base": "Hf", "second": "Al", "second_percent": 26, "third": null, "third_percent": 0, "fourth": null, "fourth_percent": 0, "nitrogen": 0}, "nominal_atomic_percent": {"Al": 9.06, "Hf": 25.78, "O": 65.16}, "method": "One cell of this glass, which learned potentials quenched from the melt and DFT then relaxed. One cell's values scatter about the glass's. Springs kept the hot anions from pairing. So fast a quench leaves more disorder than a real glass has, and the composition may really crystallise or unmix. VASP then calculated the cells in r²SCAN+rVV10 at one k-point, without spin. A cell counts as relaxed if no force is over 0.15 eV/Å. A learned potential proposes how the ions follow a strain or a field, and directions in which it slides are pinned. That can leave one cell's modulus a fifth too high. The moduli are Voigt's averages, an upper bound. Neighbours are counted within 1.32 times the cation's usual distance to its three nearest anions, and their means are over the cations. The mean bond length averages each kind of bond's median. The formation energy is from the elements' crystals and molecules, whose runs had their own cutoff and k-meshes, with no correction. The electrons' responses are plain r²SCAN's. The spectrum is of independent electrons on a finer mesh, with the empty bands raised by HSE06's shift. Tauc's line is fitted where α is 30,000 to 200,000 per cm, and no gap is given where it ends well below the cells' lowest transitions. The index is at 633 nm, from ε∞ in a finite field, with that spectrum's dispersion.", "check_against_measurements": {"summary": "Against measurements on dense films and bulk glasses of oxides and oxynitrides, this method's mean error, and its root-mean-square error in a change, were: density 1% low and 5% (45 cases); Young's modulus 18% low and 21% (29 cases); index 1% high and 3% (34 cases); dielectric constant κ 3% low and 37% (76 cases); Tauc gap 13% low and 23% (31 cases, and 1 with no value). Over amorphous materials of all sorts, they were 1% high and 2% for 50 bond lengths, and 1% high and 13% for 53 coordination numbers. No formation energy or thermal conductivity was compared.", "properties": {"density": {"bar": "met", "least_change_taken_as_resolved": "12%"}, "Young's modulus": {"bar": "missed, with an error in a change of 21% (23% among films), against a bar of 11% and 64% for predicting no change", "least_change_taken_as_resolved": "26%"}, "refractive index": {"bar": "missed, with an error in a change of 4.1% among films, against a bar of 3.5% and 19% for predicting no change", "least_change_taken_as_resolved": "7%"}, "dielectric constant κ": {"bar": "missed, with an error in a change of 37% (45% among films), against a bar of 15% and 90% for predicting no change", "least_change_taken_as_resolved": "57%"}, "Tauc gap": {"bar": "missed, with an error in a change of 23%, against a bar of 9% and 39% for predicting no change", "least_change_taken_as_resolved": "26%"}, "mean bond length": {"bar": "missed, with an error in a change of 2.7% among films, against a bar of 2% and 22% for predicting no change", "least_change_taken_as_resolved": "4%"}, "mean coordination number": {"bar": "missed, with an error in a change of 13% (15% among films), against a bar of 10% and 69% for predicting no change", "least_change_taken_as_resolved": "17%"}}}, "atoms_in_the_cell": {"Al": 8, "Hf": 26, "O": 64}, "density_g_per_cm3": 8.379, "youngs_modulus_gpa": 149.82, "mean_coordination": 6.118, "mean_bond_length_angstrom": 2.069, "formation_energy_ev_per_atom": -3.614, "bulk_modulus_gpa": 105.34, "shear_modulus_gpa": 59.313, "failures": [], "structure_from_the_learned_potential": {"cubic_cell_side_angstrom": 10.564, "positions_angstrom": {"Al": [[0.764, 7.759, 2.959], [10.508, 7.218, 5.566], [3.082, 7.912, 5.115], [1.849, 2.403, 4.513], [0.754, 10.291, 5.885], [5.046, 4.902, 1.295], [7.673, 5.709, 1.58], [9.514, 1.959, 1.532]], "Hf": [[6.208, 2.138, 1.639], [5.05, 6.911, 9.014], [9.161, 9.217, 7.848], [4.819, 2.149, 8.694], [7.096, 9.812, 5.44], [5.73, 8.165, 2.352], [0.897, 1.649, 8.935], [1.99, 7.489, 8.095], [9.216, 1.378, 4.443], [2.519, 2.747, 1.047], [2.386, 6.09, 0.521], [7.706, 6.279, 7.161], [8.625, 9.035, 2.627], [8.409, 1.671, 7.542], [0.077, 4.387, 6.841], [3.627, 10.086, 10.257], [2.454, 5.187, 3.841], [5.285, 2.065, 4.794], [8.124, 4.28, 4.469], [3.574, 10.562, 6.569], [4.7, 5.075, 6.463], [0.854, 10.255, 1.206], [9.525, 7.286, 10.434], [8.002, 4.037, 9.602], [7.018, 10.119, 10.14], [3.497, 10.235, 3.261]], "O": [[4.325, 10.504, 8.437], [9.278, 2.943, 5.878], [1.315, 3.985, 5.179], [10.359, 8.428, 1.466], [6.846, 5.744, 9.053], [6.65, 3.079, 3.516], [4.341, 9.337, 1.448], [5.965, 6.223, 2.054], [3.636, 6.209, 5.157], [3.559, 5.338, 2.209], [0.633, 1.112, 4.653], [7.905, 0.048, 3.788], [1.236, 3.242, 7.874], [6.741, 4.19, 0.882], [1.841, 4.318, 0.091], [4.201, 8.329, 3.732], [0.482, 1.82, 0.589], [7.997, 1.841, 0.691], [6.89, 2.535, 8.62], [7.012, 8.386, 3.871], [8.987, 5.357, 0.293], [8.427, 5.493, 3.098], [8.862, 4.729, 7.888], [8.9, 9.289, 9.961], [8.01, 7.48, 1.347], [6.735, 4.816, 5.872], [9.783, 0.319, 2.283], [9.979, 0.469, 8.297], [9.113, 7.279, 8.46], [0.36, 8.662, 6.726], [9.933, 8.216, 4.054], [5.166, 10.233, 5.262], [0.845, 6.23, 6.947], [4.361, 5.761, 10.489], [5.703, 6.818, 7.072], [9.356, 10.547, 6.013], [2.955, 1.793, 9.727], [3.365, 6.132, 7.971], [2.291, 9.626, 4.985], [4.21, 3.797, 4.893], [0.919, 6.977, 9.887], [1.486, 7.075, 4.534], [5.922, 8.578, 9.783], [4.629, 3.985, 8.125], [3.251, 1.326, 4.671], [4.508, 3.157, 1.144], [9.47, 2.677, 9.048], [3.295, 8.069, 9.713], [4.671, 1.763, 6.765], [2.053, 3.194, 2.947], [6.982, 9.764, 1.544], [9.324, 2.846, 3.069], [2.642, 0.691, 1.608], [7.436, 10.443, 7.981], [5.135, 1.037, 2.969], [5.499, 0.96, 10.5], [7.955, 8.261, 6.456], [1.557, 10.108, 9.928], [3.268, 8.482, 6.845], [7.207, 1.462, 5.71], [1.852, 9.114, 2.535], [1.717, 0.588, 7.152], [9.289, 5.837, 5.614], [1.264, 6.225, 2.232]]}}, "structure_relaxed_by_dft": {"cubic_cell_side_angstrom": 10.523, "positions_angstrom": {"Al": [[0.735, 7.741, 2.964], [10.449, 7.156, 5.572], [3.088, 7.869, 5.079], [1.852, 2.397, 4.541], [0.752, 10.221, 5.829], [4.993, 4.859, 1.325], [7.591, 5.699, 1.572], [9.543, 2.035, 1.533]], "Hf": [[6.231, 2.112, 1.624], [4.997, 6.819, 8.984], [9.152, 9.184, 7.82], [4.83, 2.157, 8.673], [7.072, 9.767, 5.437], [5.74, 8.144, 2.29], [0.959, 1.641, 8.852], [1.955, 7.442, 8.054], [9.189, 1.4, 4.424], [2.514, 2.742, 1.058], [2.342, 6.056, 0.526], [7.643, 6.272, 7.119], [8.578, 9.038, 2.617], [8.401, 1.67, 7.489], [0.06, 4.274, 6.949], [3.604, 10.035, 10.214], [2.36, 5.157, 3.834], [5.285, 2.042, 4.771], [8.133, 4.314, 4.451], [3.57, 10.51, 6.549], [4.662, 5.033, 6.415], [0.823, 10.217, 1.169], [9.456, 7.26, 10.401], [7.988, 4.032, 9.581], [6.959, 10.044, 10.031], [3.477, 10.192, 3.234]], "O": [[4.343, 10.447, 8.413], [9.244, 2.929, 5.88], [1.249, 3.968, 5.181], [10.277, 8.4, 1.473], [6.821, 5.751, 9.067], [6.673, 3.039, 3.504], [4.334, 9.315, 1.434], [5.892, 6.176, 2.106], [3.602, 6.165, 5.109], [3.478, 5.253, 2.195], [0.642, 1.097, 4.632], [7.88, 0.064, 3.793], [1.454, 3.181, 7.755], [6.68, 4.195, 0.871], [1.788, 4.284, 0.07], [4.197, 8.298, 3.697], [0.507, 1.823, 0.548], [8.065, 2.042, 0.623], [6.928, 2.485, 8.621], [6.976, 8.375, 3.842], [8.945, 5.344, 0.325], [8.409, 5.517, 3.06], [8.744, 4.741, 7.842], [8.86, 9.258, 9.93], [7.869, 7.492, 1.329], [6.687, 4.799, 5.821], [9.733, 0.37, 2.255], [9.893, 0.493, 8.35], [9.056, 7.251, 8.436], [0.378, 8.608, 6.717], [9.887, 8.225, 4.067], [5.15, 10.197, 5.249], [0.785, 6.156, 6.971], [4.304, 5.7, 10.472], [5.653, 6.79, 7.041], [9.355, 10.521, 6.014], [2.982, 1.768, 9.703], [3.318, 6.065, 7.922], [2.286, 9.57, 4.955], [4.168, 3.739, 4.88], [0.88, 6.965, 9.862], [1.457, 7.048, 4.538], [5.854, 8.496, 9.8], [4.733, 4.012, 8.14], [3.244, 1.305, 4.677], [4.507, 3.105, 1.181], [9.626, 2.827, 8.796], [3.254, 8.001, 9.683], [4.659, 1.765, 6.754], [2.015, 3.15, 2.954], [6.993, 9.839, 1.51], [9.352, 2.892, 3.081], [2.618, 0.68, 1.58], [7.394, 10.356, 7.906], [5.117, 1.029, 2.954], [5.517, 0.972, 10.444], [7.97, 8.216, 6.406], [1.545, 10.059, 9.852], [3.26, 8.429, 6.818], [7.195, 1.44, 5.704], [1.825, 9.074, 2.502], [1.692, 0.536, 7.128], [9.234, 5.798, 5.588], [1.207, 6.194, 2.241]]}}, "run_times": ["melt and quench on the learned potential PET-MAD-S 1.6, 3 runs (98 to 103 atoms): 4,711 to 4,834 s each on 4 vCPUs (AMD EPYC).", "r²SCAN+rVV10 relaxation in VASP, 6 runs (98 to 103 atoms): 224 to 600 s each on 16 vCPUs (AMD EPYC, Intel Xeon).", "r²SCAN response to a field in VASP, 4 runs (98 to 103 atoms): 670 to 1,364 s each on 16 vCPUs (AMD EPYC, Intel Xeon).", "r²SCAN+rVV10 force constants in VASP, 4 runs (98 to 103 atoms): 577 to 830 s each on 16 vCPUs (AMD EPYC).", "r²SCAN+rVV10 elastic constants in VASP, 6 runs (98 to 103 atoms): 756 to 1,258 s each on 16 vCPUs (AMD EPYC, Intel Xeon).", "HSE06 levels in VASP, 4 runs (98 to 103 atoms): 179 to 325 s each on 16 vCPUs (AMD EPYC, Intel Xeon).", "r²SCAN optical spectrum in VASP, 4 runs (98 to 103 atoms): 541 to 882 s each on 16 vCPUs (AMD EPYC, Intel Xeon).", "melt and quench on the learned potential PET-MAD-S 1.6 (with VASP's single points, to correct its pressure), 3 runs (98 to 103 atoms): 3,631 to 7,886 s each on 4 vCPUs (AMD EPYC, Intel Xeon)."]}